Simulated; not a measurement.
{"formula": "Fe", "space_group": "Im-3m", "property": "magnetocrystalline anisotropy and orbital moments", "method": {"name": "r²SCAN with spin–orbit coupling, by second variation with a local stand-in for r²SCAN's exchange–correlation kernel in the spins' response", "program": "dft", "known_error": "We haven't tested its orbital moments against measurements."}, "notes": ["Orbital moments are means over a site's atoms, within atomic spheres, in second variation, and positive where parallel to the atom's spin.", "The finest k-mesh has 3,375 points, with 22 empty bands and a smearing of 0.1 eV.", "The remaining notes are on the crystal's structure and ground state.", "r²SCAN can give a metal moments that are too large, or that the real one lacks, and can choose the wrong order."], "values": {"anisotropy_constant_MJ_per_m3": null, "spin_magnetisation_T": 2.64, "orbital_moments_μB": {"spins along a": {"Fe": 0.037}}}, "measured": ["Measured: saturation magnetisation 2.187 T (bcc).", "Measured: saturation magnetisation 2.187 T (saturation at 0 K).", "Measured: saturation magnetisation 2.16 T (bcc, 293 K)."], "structure": {"cell": {"a": 2.866}, "sites": [["Fe", "2a", 0, 0, 0]], "relaxed_in": "r²SCAN", "starting_structure": "a measured one from the Crystallography Open Database"}, "ground_state": {"method": "r²SCAN", "program": "dft", "energy_above_hull_meV_per_atom": 0, "magnetic_order": "ferromagnetic"}, "notes_on_the_results": {"notes": ["Spin–orbit coupling is added to the collinear state by second variation. In r²SCAN the spin moments within atomic spheres are Fe 2.82 μB.", "The crystal and its order are cubic, so to second order in the coupling no direction is favoured. The fourth-order constant that is left isn't calculated. In a metal it is usually some hundredths of a MJ/m³, but can be much more where an atom has a large orbital moment."]}, "run_times": {"this_property": ["r²SCAN single point with force-theorem magnetic anisotropy (1 atom, 15×15×15 k-mesh, spin-polarised): 3 s on 4 vCPUs (Intel Xeon)."]}}